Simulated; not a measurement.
{"step": "Al(CH3CH(CH2)CH3)(acac)* → Al(CH3CH(CH2)CH3)* + acac*", "abbreviations": {"CH3CH(CH2)CH3": "isobutyl, C4H9", "acac": "acetylacetonate, C5H7O2"}, "face": "θ-CuAl₂(101)", "about": "Part of a network of reactions for the thermal atomic layer deposition of CuAl2 on itself. The slab was cut from the crystal at rev-vdW-DF2's lattice (a = 6.044, c = 4.870 Å), and is 6.3 Å thick, with its lowest 42% of atoms held and Al and Cu outermost. In rev-vdW-DF2 its surface energy is 20% above that of the lowest face that was tried, (001), at chemical potentials midway between those of the film's equilibria with its two neighbouring solids. In rev-vdW-DF2's tests of this slab with Cl, CO and an adatom, a finer k-mesh than the energies' moved an energy of adsorption by up to 0.03 eV (2.5%), a wider cell (where the site was the same) by 0.01 eV (1.1%), and more held layers by 0.11 eV (10.4%), where the percentages are of those energies' mean size. By rev-vdW-DF2's static energies this ending would take up more Al even at the film's Al-poor limit, so a lone fragment here binds to a face that would probably be partly covered. The film is taken to be this form of the crystal, though it may grow in another, or be amorphous.", "method": "Plane-wave PAW DFT in our DFT code. rev-vdW-DF2 made the structures and vibrations, from starts that learned potentials proposed, and r²SCAN+rVV10, optB88-vdW and RPBE are single points on those structures. optB88-vdW is close kin to rev-vdW-DF2, so their agreement shows little, and RPBE has no dispersion, so it binds large fragments too weakly. A star marks what is adsorbed. Each fragment is alone in its cell on a clean face, where a film that grows is crowded and rough. Energies are electronic, with no zero-point energy unless they say so. The slab is Al64Cu32, with its lowest 40 atoms held, in a cell of 1.88 nm² by 25 Å, with a dipole correction. Its k-mesh is 2×2 shifted for structures and 2×2 shifted for energies, which are extrapolated from a Gaussian smearing of 0.2 eV. Each energy had a search for lower electronic states. rev-vdW-DF2's also tested for a magnet, and the other methods have spin only where it found one. Wavenumbers are with the slab held still, so by the reduced mass the stretch of a bond to one of its atoms is too low, by up to about half where that atom is much the lighter. Reactants and products are each at their lowest found, and apart, from runs that aren't among those timed here. Atoms count as bonded within 1.22 times the sum of their covalent radii plus 0.1 Å, and hollows of different stacking aren't told apart.", "search": "The learned potential PET-MAD began 32 scans, and refined the lowest, which it also tried at 24 other places. Another learned potential climbed from 32 copies of the lowest tops. DFT tried 3 of the lowest paths, and a lower one may exist. Moves between sites and conformers are taken to be faster than the step. One calculator jumped between all these structures, which is the likely cause of any warning on its trajectory's energy.", "known_errors": ["Against 15 barriers of small molecules on Ru, Rh, Ir and NiAl, derived from measurements (three are those of functionals that match molecular beams, one of them RPBE), the mean absolute error was 0.41 eV (46% of the mean size) in rev-vdW-DF2, 0.50 (55%) in r²SCAN+rVV10, 0.35 (39%) in optB88-vdW and 0.16 (18%) in RPBE. On average rev-vdW-DF2 put the 7 from the gas 0.56 eV (77%) too low, the 5 splittings on the surface 0.29 eV (31%) too low and the 3 recombinations 0.28 eV (22%) too high. In rev-vdW-DF2, 29 differences between them of over 0.2 eV (0.87 on average) were 58% off, and 86% had the right sign. So rev-vdW-DF2 missed our pass mark (0.2 eV and 25%, with differences under 50% off and 85% right in sign). RPBE met it. Trends between faces are barely tested. No measured case had a halogen, a precursor or a large ligand, or was on Mo or a silicide.", "In all 26 whole reactions that were checked against tabulated enthalpies (of metal halides, carbonyls and RuO₄), all four methods put the way from the gaseous precursor to the film too far uphill, by a mean 1.6 to 1.9 eV a molecule (47% to 57% of the mean size). Their spread doesn't show this error, and how it's shared among the steps is unknown.", "A random 162 steps were searched again on PET-MAD alone, about three times as hard and from another seed. In rev-vdW-DF2 its top was over 0.1 eV lower (about 14% of a typical barrier) in 24, and that much higher in 11. Only 10 of the lower ones were converged saddles that lead to the products, and those were at most 0.5 eV lower.", "As a test of the program alone, VASP made r²SCAN+rVV10 single points on the same structures for 1099 steps of smaller fragments without spin. Its barriers differed from our DFT code's by a mean 0.004 eV (0.6% of their mean size), and by at most 0.03."], "outcome": "The top is a saddle that was converged on DFT's forces, with a negative curvature along its mode. DFT relaxations from its two sides gave the structures before and after it. Those could stop at 0.05 eV/Å, so either may be a shelf and no true minimum.", "top_above_the_reactants_eV": {"rev-vdW-DF2": 1.34, "r²SCAN+rVV10": 1.32, "optB88-vdW": 1.42, "RPBE": 1.01, "range": "0.41 eV, 32% of their mean size (0.10 eV without RPBE)"}, "reaction_energy_eV": {"rev-vdW-DF2": 0.77, "r²SCAN+rVV10": 0.69, "optB88-vdW": 0.93, "RPBE": 0.17, "range": "0.76 eV, 119% of their mean size (0.24 eV without RPBE)", "signs": "agree"}, "rates": {"about": "By transition-state theory, at kT/h over the highest in free energy of the top and the two sides, with no tunnelling, diffusion or count of equivalent paths. Where two fragments meet, a constant is per site, and is to be multiplied by both coverages. The adsorbate's atoms vibrate harmonically on a rigid slab, with imaginary modes and those under 50 cm⁻¹ raised to that, which understates the entropy of what is loosely bound.", "°C": [200, 300, 400], "forward": {"rev-vdW-DF2_zero_point_change_to_the_top_eV": -0.03, "rev-vdW-DF2_prefactor_over_the_top_at_300_°C_per_s": "2.6e+14", "log10_rate_constant_per_s": {"rev-vdW-DF2": [0.3, 2.9, 4.7], "r²SCAN+rVV10": [0.6, 3.1, 4.9], "optB88-vdW": [-0.4, 2.2, 4.1], "RPBE": [3.9, 5.8, 7.1], "range": [4.3, 3.6, 3.0], "range_without_RPBE": [1.0, 0.9, 0.8]}}, "backward": {"rev-vdW-DF2_zero_point_change_to_the_top_eV": -0.02, "rev-vdW-DF2_prefactor_over_the_top_at_300_°C_per_s": "2.2e+12", "log10_rate_constant_per_s": {"rev-vdW-DF2": [6.4, 7.4, 8.2], "r²SCAN+rVV10": [5.8, 7.0, 7.8], "optB88-vdW": [7.4, 8.3, 8.9], "RPBE": [3.6, 5.1, 6.2], "range": [3.8, 3.2, 2.7], "range_without_RPBE": [1.6, 1.3, 1.1]}}}, "in_rev-vdW-DF2": {"apart": {"Al(CH3CH(CH2)CH3)(acac)*": "Al to 2 Al and 1 Cu; O to 1 Al (×2); C to 1 Al", "Al(CH3CH(CH2)CH3)*": "Al to 5 Al and 1 Cu", "acac*": "O to 1 Al (×2)"}, "along_the_path": {"before": {"eV_against_the_top_on_the_structures_mesh": -0.57, "parting_Al1–O28_Å": 1.92, "bonded": "Al to 2 Al and 1 Cu; O to 1 Al (×2)"}, "top": {"eV_against_the_top_on_the_structures_mesh": 0.0, "parting_Al1–O28_Å": 2.71, "bonded": "Al to 2 Al and 1 Cu; O to 1 Al (×2)"}, "after": {"eV_against_the_top_on_the_structures_mesh": -0.02, "parting_Al1–O28_Å": 3.12, "bonded": "Al to 2 Al and 1 Cu; O to 1 Al (×2)"}}, "at_the_top": {"bonds_to_the_slab_Å": {"Al1–Cu(s)": [2.36], "Al1–Al(s)": [2.7, 2.92], "O20–Al(s)": [1.81], "O28–Al(s)": [1.85]}, "own_bonds_Å": {"Al1–C2": 1.98, "C2–C5": 1.54, "C5–C7": 1.53, "C5–C11": 1.53, "C15–C19": 1.5, "C19–O20": 1.29, "C19–C21": 1.41, "C21–C23": 1.4, "C23–C24": 1.49, "C23–O28": 1.31}, "bader_charge_e": -0.56, "bader_charges_e": {"Al1": 1.29, "C2": -0.68, "C5": 0.09, "C7": 0.02, "C11": 0.01, "C15": 0.01, "C19": 0.73, "O20": -1.36, "C21": -0.03, "C23": 0.68, "C24": 0.0, "O28": -1.38}, "work_function_eV": {"clean": 4.58, "with_it": 3.76}, "d_band_centre_of_the_bonded_atoms_when_clean_eV": -3.3, "largest_move_of_a_slab_atom_Å": 0.33, "wavenumbers_cm-1": "64i 38 42 52 63 66 70 84 97 106 128 131 135 154 167 177 214 220 255 282 312 339 353 363 462 482 483 503 577 605 621 643 790 799 898 924 939 940 948 992 998 1001 1005 1011 1013 1147 1162 1182 1187 1255 1288 1315 1331 1341 1347 1349 1364 1386 1392 1405 1412 1424 1426 1436 1442 1451 1458 1519 2853 2868 2893 2903 2913 2914 2948 2962 2969 2977 2980 2993 2997 3046 3050 3105", "structure_Å": "Al1 0.00 0.00 1.51; C2 0.25 0.14 3.47; H3 0.61 -0.84 3.84; H4 -0.78 0.26 3.85; C5 1.14 1.27 4.04; H6 0.99 1.30 5.13; C7 2.62 0.99 3.78; H8 2.83 0.94 2.70; H9 2.93 0.04 4.24; H10 3.25 1.79 4.20; C11 0.74 2.64 3.48; H12 -0.33 2.84 3.64; H13 0.93 2.69 2.39; H14 1.31 3.45 3.95; C15 4.45 -2.68 3.36; H16 4.84 -1.67 3.56; H17 4.42 -3.26 4.29; H18 5.16 -3.16 2.66; C19 3.12 -2.59 2.69; O20 3.05 -1.87 1.62; C21 2.02 -3.31 3.18; H22 2.19 -3.90 4.07; C23 0.73 -3.39 2.62; C24 -0.30 -4.30 3.20; H25 -1.20 -3.73 3.47; H26 0.07 -4.85 4.08; H27 -0.61 -5.03 2.42; O28 0.37 -2.68 1.58; Al(s) 1.18 -0.24 -0.90; Cu(s) -1.40 -0.50 -0.32; Al(s) -1.46 2.02 -0.02; Al(s) 3.61 -1.22 0.03; Al(s) -0.66 -2.80 0.05"}}, "notes": ["Whatever has over nine atoms other than H is in a wider cell than the rest. Each energy is taken against its own cell's clean slab."], "run_times": ["a search for a fragment's poses with the learned potential PET-MAD (124 atoms): 1,496 s on 16 vCPUs (AMD EPYC).", "a search for a step's saddles with the learned potential PET-MAD (124 atoms): 3,160 s on 16 vCPUs (AMD EPYC).", "rev-vdW-DF2 search for a saddle and its ends in our DFT code, with the learned potential PET-MAD choosing the steps, 2 runs (124 atoms): 1,251 to 1,489 s each on 16 vCPUs (Intel Xeon).", "rev-vdW-DF2 relaxation of a slab in our DFT code (96 atoms): 142 s on 16 vCPUs (Intel Xeon).", "rev-vdW-DF2 single point on a slab in our DFT code, with a search for lower electronic states, 3 runs (96 to 124 atoms): 40 to 236 s each on 16 vCPUs (AMD EPYC, Intel Xeon).", "r²SCAN+rVV10 single point on a slab in our DFT code, with a search for lower electronic states, 2 runs (96 to 124 atoms): 136 to 141 s each on 16 vCPUs (AMD EPYC, Intel Xeon).", "optB88-vdW single point on a slab in our DFT code, with a search for lower electronic states, 2 runs (96 to 124 atoms): 31 to 80 s each on 16 vCPUs (AMD EPYC, Intel Xeon).", "RPBE single point on a slab in our DFT code, with a search for lower electronic states, 2 runs (96 to 124 atoms): 27 to 66 s each on 16 vCPUs (AMD EPYC, Intel Xeon).", "searches for saddles and their ends with a learned potential, and not DFT (124 atoms): 13 s on one shared H100.", "rev-vdW-DF2 force constants of an adsorbate by finite differences in our DFT code, 5 runs (124 atoms): 825 to 2,688 s each on 16 vCPUs (AMD EPYC, Intel Xeon)."]}